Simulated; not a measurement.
{"formula": "FeNi3", "space_group": "P6_3/mmc", "property": "surface energy and work function", "of": {"face": "(1 0 -1 0)", "termination": "FeNi, with 2 Ni at 0.72 Å beneath it as cut"}, "method": {"name": "r²SCAN on a slab", "program": "dft", "known_error": "In our r²SCAN tests on four faces of Fe and Ni, work functions were 0.25 to 1.0 eV too low, and Fe's mean surface energy matched measurement; other magnets' are untested."}, "notes": ["The slab was started in the crystal's magnetic order, and no other was tried at the face.", "The surface stress is rough: in our test on one face of a metal, it went from 0.8 to 1.9 N/m with the mesh and the thickness.", "The moments are sizes, for each element's outermost atoms, however deep those lie. Each is within a sphere whose radius is about 0.4 of its atom's shortest bond, so a change in that bond at the face changes the value by that alone.", "The cut breaks 39.8 Fe–Ni (2.49 Å) and 19.9 Ni–Ni (2.52 Å) bonds per nm², for the two new faces together.", "The slab is bare and stoichiometric. A learned potential (PET-OMat) chose its cut and starting positions, from which r²SCAN relaxed it. A reconstruction may have been missed, and no other thickness was tried.", "The remaining notes are on the crystal's structure and ground state.", "r²SCAN puts the magnetic metals Cr, Fe and Co too low in energy beside many of their compounds, so one that has been made can seem unstable, most of all where that element is among its competing phases.", "r²SCAN can give a metal moments that are too large, or that the real one lacks, and can choose the wrong order."], "values": {"surface_energy_J_per_m2": 2.34, "work_function_eV": 4.58, "tensile_surface_stress_averaged_over_directions_N_per_m": 1.3, "outer_atoms_move_out_from_slab_middle_A": {"Ni": -0.1, "Fe": -0.12}, "moment_within_spheres_of_topmost_atoms_μB": {"Fe": 3.24, "Ni": 0.88}, "their_moment_within_spheres_in_the_crystal_μB": {"Fe": 3.17, "Ni": 0.81}}, "structure": {"cell": {"a": 4.977, "c": 4.04}, "sites": [["Fe", "2c", "1/3", "2/3", 0.25], ["Ni", "6h", 0.8352, 0.6704, 0.25]], "relaxed_in": "r²SCAN", "starting_structure": "a calculated one from the Alexandria database", "slab": {"atoms": 24, "thickness_A": 12.9, "surface_cell": {"a": 4.04, "b": 4.98, "gamma": 90.0}}}, "ground_state": {"method": "r²SCAN", "program": "dft", "energy_above_hull_meV_per_atom": 21, "magnetic_order": "ferromagnetic"}, "notes_on_the_results": {"notes": ["Another cut of this face gives 2.41 J/m².", "The remaining notes are on the crystal's structure and ground state.", "The crystal lies 21 meV per atom above another structure of this formula, a measured one (COD 9013941) in space group Pm-3m."]}, "run_times": {"this_property": ["The learned potential PET-OMat, first guess at the structure, which DFT may not use (8 atoms): 9 s on 4 vCPUs (AMD EPYC).", "The learned potential PET-OMat, screening and relaxations of candidate slabs, 3 runs (at most 96 atoms): from 46 s (1 face) to 71 s (12 faces) on 16 vCPUs, summing to 2.8 min.", "r²SCAN relaxation in a fixed cell, 5 runs (spin-polarised, cell with vacuum, 4 steps): from 42 s (24 atoms, 64 k-points) to 3.0 min (32 atoms, 64 k-points) on 16 vCPUs (Intel Xeon), summing to 10 min.", "r²SCAN single point, 8 runs (spin-polarised): from 10 s (8 atoms, 2,057 k-points) to 2.1 min (32 atoms, 121 k-points, cell with vacuum) on 16 vCPUs, summing to 8.4 min.", "Together these used 5.7 vCPU-hours.", "These runs were for 5 cuts of its faces together."]}}